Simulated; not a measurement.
{"formula": "W2Cr", "space_group": "I4/mmm", "property": "relaxed structure and formation energy", "method": {"name": "r²SCAN", "program": "dft", "known_error": "On alloys and other crystals with few anions or none in our tests, it missed measured formation enthalpies by 0.05 eV per atom and volumes by 1.5% on average. Its competing phases and elements may have used any of our builds. Put on one zero, their energies agreed within 0.13 meV per atom in nine of ten, but about one magnetic run in fifty ended in another state."}, "notes": ["A learned potential took the relaxation's first steps, and DFT finished it. No distortion of lower symmetry was looked for, except any that an order of spins or orbitals brings, so the crystal may be unstable against one.", "The values with spin–orbit coupling rest on a further run, with no atom moved. All the others leave it out.", "The hull is built from a list of measured and predicted phases of these elements, in the same method. Most of those were relaxed by a learned potential and then loosely by DFT, which in a few left the potential's cell as it was.", "In our tests the cohesive energies of 22 transition metals missed by 0.4 eV per atom on average, and a compound carries its elements' errors in proportion.", "The states at the Fermi level are averaged over about 0.1 eV.", "The formation energy is relative to bcc W and antiferromagnetic bcc Cr.", "Our list of phases has no other structure of this formula, so none was compared.", "r²SCAN puts the magnetic metals Cr, Fe and Co too low in energy beside many of their compounds, so one that has been made can seem unstable, most of all where that element is among its competing phases. In our tests, the formation energies of CoSb, Co₂P, Zr₂Co, HfCo₂, FeGe, FeSi and Cr₃Si lay about 0.1 to 0.2 eV per atom above measured ones, but those of Pt's alloys with Cr or Fe (CrPt₃, FePt, FePt₃ and Fe₃Pt) lay about as far below."], "values": {"formation_energy_eV_per_atom": 0.146, "energy_above_hull_meV_per_atom": 146, "cohesive_energy_eV_per_atom": 6.33, "band_gap_eV": 0.0, "states_at_fermi_level_per_eV_per_atom": 0.47, "unenhanced_sommerfeld_coefficient_mJ_per_K2_per_mol_of_atoms": 1.1, "density_g_per_cm3": 16.05, "volume_Å3_per_atom": 14.47, "magnetic_order": "none", "formation_energy_with_spin_orbit_eV_per_atom": 0.153, "band_gap_with_spin_orbit_eV": 0.0, "states_at_fermi_level_with_spin_orbit_per_eV_per_atom": 0.45, "dimensions_of_bonding": 3, "is_polar": false, "nearest_neighbours_Å": {"W–Cr": 2.63}, "neighbours": {"W": "5 Cr (4 at 2.63 and 1 at 3.11 Å) and 9 W (4 at 2.71, 1 at 2.98 and 4 at 3.07 Å)", "Cr": "10 W (8 at 2.63 and 2 at 3.11 Å) and 4 Cr at 3.07 Å"}, "lowest_mixture_of_other_formulas": [{"formula": "W", "share_of_atoms": 0.667}, {"formula": "Cr", "share_of_atoms": 0.333}], "energy_above_that_mixture_meV_per_atom": 146}, "structure": {"cell": {"a": 3.072, "c": 9.199}, "sites": [["W", "4e", 0, 0, 0.3382], ["Cr", "2a", 0, 0, 0]], "relaxed_in": "r²SCAN", "before_relaxation": {"source": "a calculated one from the Alexandria database", "space_group": "I4/mmm", "cell": {"a": 3.092, "c": 9.247}, "sites": [["W", "4e", 0, 0, 0.3379], ["Cr", "2a", 0, 0, 0]]}}, "notes_on_the_results": {"notes": ["No lower state came from starting with parallel or opposed spins."]}, "run_times": {"relaxation_and_ground_state": ["The learned potential PET-OMat, first guess at the structure, which DFT may not use (3 atoms): 11 s on 4 vCPUs (AMD EPYC).", "r²SCAN single point, 15 runs: from 7 s (3 atoms, 800 k-points, light settings) to 27 s (6 atoms, 400 k-points, spin-polarised, light settings) on 4 vCPUs (Intel Xeon), summing to 3.4 min.", "r²SCAN single point, 2 runs (12 atoms, 256 k-points, spin-polarised, light settings): 14 to 17 s each on 16 vCPUs (Intel Xeon).", "r²SCAN relaxation (3 atoms, 864 k-points, 4 steps): 12 s on 4 vCPUs (Intel Xeon).", "r²SCAN relaxation, 3 runs: from 5 s (3 atoms, 4,500 k-points, 6 steps) to 16 s (6 atoms, 384 k-points, spin-polarised, 8 steps) on 16 vCPUs, summing to 37 s.", "r²SCAN single point with band energies (3 atoms, 972 k-points, bands at 391 k-points): 8 s on 4 vCPUs (Intel Xeon).", "r²SCAN single point with density of states (3 atoms, 4,000 k-points): 29 s on 4 vCPUs (Intel Xeon).", "r²SCAN+SOC single point with density of states (3 atoms, 4,000 k-points): 26 s on 16 vCPUs (Intel Xeon).", "Together these used 43 vCPU-minutes."]}}